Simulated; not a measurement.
{"material": "amorphous Si₄O₅N₂", "defect": "In in place of Si", "method": "These results are calculated by density functional theory, in the hybrid HSE06 unless a key names another functional. The film is modelled by 6 periodic cells, with no surface, which were chosen from 32 for a low energy, a wide gap and few dangling bonds. First learned NEP potentials quenched them from the melt at about 4 K/ps and a chosen density, with springs against gas molecules, and the learned PET-MAD-S 1.6 annealed those. r²SCAN then aged each by keeping whichever of over 100 local disturbances lowered it, and r²SCAN+rVV10 relaxed it to zero stress. Plain r²SCAN then relaxed its atoms once more. Each site is a random Si atom of a cell. The film only relaxes about the defect, and isn't melted or annealed with it, so an impurity that was there during growth may be bonded otherwise. Our plane-wave PAW DFT code relaxed each charge at fixed volume and spin, first in r²SCAN (500 eV) from distorted starts and from the neighbouring charges' structures, and then in HSE06 (450 eV) from the best of those, at the k-point (¼, ¼, ¼), with Γ too for the band edges. Spin–orbit coupling and zero-point motion are left out. Charged cells have Kumagai and Oba's correction, and vertical levels that of Gake et al., both in our own code, with the film's dielectric constants from perturbation theory in r²SCAN, at Γ in one to three of its cells.", "known_error": "In our tests, mostly on vacancies, H and main-group guests in oxides and nitrides, a site's thermodynamic level in HSE06 moved by 0.05 eV in VASP at the same structures (root mean square), by 0.2 in a cell four times as large, and by 0.2 with 60% more starts, which moved a mean of six sites by 0.1. Most hardly moved, and a few by 1 eV or more. Those starts moved HSE06's vertical levels by 0.4 eV, and formation energies in both HSE06 and r²SCAN by 0.2, apart from two sites in Si₃N₄. Where we compared them, HSE06's gaps of such cells lay from about 1.5 eV under measured ones (SiO₂ and AlN) to about 1 over (Nb₂O₅), so whether a level near an edge is in a real film's gap isn't settled.", "check_against_measurements": "We found no measured level of an identified defect in an amorphous nitride. In HSE06, eleven vertical levels in amorphous oxides were 0.9 eV from measured absorption, photoemission and detrapping energies (root mean square), which misses our bar of 0.6, though an absorption also has the attraction that these leave out. The error in a change was 1.2 eV, against 2.1 for predicting none. HSE06's thermodynamic levels in two silicate glasses failed against redox potentials in melts: under 80% of pairs were in order, and changes were worse than predicting none. A melt compensates each charge and these cells don't, and the errors follow the defect's charge, by about 1 eV for each unit.", "warnings": ["Some of these results are doubtful; see the notes after them."], "definitions": "A level is the Fermi level at which two relaxed charges are equal in energy, whatever barrier lies between them. A vertical level keeps the atoms of its first charge, and has no attraction between electron and hole. Each method's edges are its own highest filled and lowest empty levels of the same cell with nothing added. They can be tail states, and they and the film's own traps can lie on the miscoordinated atoms that a fast quench leaves. U is the level at which a charge gains an electron less that at which it loses one. It is given only at sites where every carrier is on or beside the defect, and the spin on the In changes in both steps with no bond between anions made or broken, so its mean needn't be the difference of the mean levels. A carrier counts as spread if under about half of it lies in a sphere of 15 atoms' volume. So small a cell can't hold a shallow, hydrogen-like state. A state with no unpaired electron is spin-restricted. Each method has its own state of each charge, which is the lowest that it found, except that one with a spread carrier has to be 0.7 eV lower to count, and one with a carrier trapped elsewhere 0.5 eV. Charges that weren't tried can be lower, as the film itself can trap further carriers. A bond is any contact within 0.45 Å of the covalent radii's sum that no third atom bridges at over 80°. Formation energies have the Fermi level at the method's own valence edge, and exchange atoms with tetragonal In and Si. They leave out what the glass itself gained, where undoing the defect shows a gain. If the In held all the change, its formal valence would be the charge plus 4.", "charges_tried": ["0", "−1", "−2"], "charges_left_out_as_too_large_for_the_cell": ["−3"], "sites": 6, "levels": [{"charges": "0/−1", "above_valence_edge_in_hse06_ev": {"mean": 1.12, "standard_deviation": 0.26, "sites": 6}, "below_conduction_edge_in_hse06_ev": {"mean": 4.33, "standard_deviation": 0.23, "sites": 6}, "above_valence_edge_by_site_in_hse06_ev": [1.42, 0.92, 0.77, 1.06, 1.17, 1.39], "above_valence_edge_where_all_carriers_are_on_or_beside_the_defect_in_hse06_ev": {"mean": 1.2, "standard_deviation": 0.25, "sites": 4}, "above_valence_edge_in_r2scan_ev": {"mean": 0.57, "standard_deviation": 0.29, "sites": 6}, "notes_on_hse06": ["At 4 of the 6 sites the spin changes on the atoms beside the In, and hardly on the In itself.", "At 2 of the 6 sites a carrier lies mainly on the film's atoms beyond the defect's first neighbours at charge 0, in a trap that the film has anyway or that the defect made."]}, {"charges": "−1/−2", "above_valence_edge_in_hse06_ev": {"mean": 5.28, "standard_deviation": 0.79, "sites": 6}, "below_conduction_edge_in_hse06_ev": {"mean": 0.17, "standard_deviation": 0.56, "sites": 6}, "above_valence_edge_by_site_in_hse06_ev": [6.13, 5.23, 4.27, 6.29, 4.81, 4.96], "above_valence_edge_where_all_carriers_are_on_or_beside_the_defect_in_hse06_ev": {"mean": 5.61, "standard_deviation": 0.71, "sites": 4}, "above_valence_edge_in_r2scan_ev": {"mean": 4.55, "standard_deviation": 0.77, "sites": 6}, "notes_on_hse06": ["At 2 of the 6 sites it lies above the conduction edge, so charge −2 is at best metastable.", "At 2 of the 6 sites a carrier lies mainly on the film's atoms beyond the defect's first neighbours at charge −2, in a trap that the film has anyway or that the defect made."]}], "vertical_levels": [{"from_charge": "0", "to_charge": "−1", "above_valence_edge_in_hse06_ev": {"mean": 2.62, "standard_deviation": 0.51, "sites": 4}, "below_conduction_edge_in_hse06_ev": {"mean": 3.03, "standard_deviation": 0.29, "sites": 4}, "above_valence_edge_by_site_in_hse06_ev": [3.32, 2.19, null, 2.3, null, 2.67], "notes_on_hse06": ["At 2 of the 6 sites there is no value, as a carrier lay away from the defect, the orbital nearest the gap wasn't the defect's, the changed state wasn't found on it, or a calculation failed. The mean leaves such sites out."]}, {"from_charge": "−1", "to_charge": "0", "above_valence_edge_in_hse06_ev": {"mean": 0.52, "sites": 1}, "below_conduction_edge_in_hse06_ev": {"mean": 5.18, "sites": 1}, "above_valence_edge_by_site_in_hse06_ev": [null, null, null, null, null, 0.52], "notes_on_hse06": ["At 5 of the 6 sites there is no value, as a carrier lay away from the defect, the orbital nearest the gap wasn't the defect's, the changed state wasn't found on it, or a calculation failed. The mean leaves such sites out."]}, {"from_charge": "−2", "to_charge": "−1", "above_valence_edge_in_hse06_ev": {"mean": 3.23, "standard_deviation": 1.35, "sites": 4}, "below_conduction_edge_in_hse06_ev": {"mean": 2.26, "standard_deviation": 1.04, "sites": 4}, "above_valence_edge_by_site_in_hse06_ev": [4.25, 2.12, null, 4.53, 2.01, null], "notes_on_hse06": ["At 2 of the 6 sites there is no value, as a carrier lay away from the defect, the orbital nearest the gap wasn't the defect's, the changed state wasn't found on it, or a calculation failed. The mean leaves such sites out."]}], "states_in_hse06": [{"charge": "0", "sites_by_where_its_carriers_lie": {"on or beside the defect": 4, "some trapped elsewhere in the film": 2}, "sites_where_it_is_the_lowest_of_the_charges_tried_somewhere_in_the_gap": 6, "sites_by_unpaired_electrons": {"1": 6}, "sites_by_element_with_most_spin": {"N": 5, "O": 1}, "the_guests_spin_and_bonds_are_of": "the 4 of these sites with no carrier elsewhere", "spin_on_the_added_In_where_the_state_has_unpaired_electrons": {"mean": 0.0, "standard_deviation": 0.0, "sites": 4}, "bonds_of_the_added_In": {"O": {"mean_number": 2.8, "mean_length_angstrom": 2.05}, "N": {"mean_number": 1.5, "mean_length_angstrom": 2.15}}, "formation_energy_in_r2scan_ev": {"mean": 6.07, "standard_deviation": 0.48, "sites": 6}}, {"charge": "−1", "sites_where_it_is_the_lowest_of_the_charges_tried_somewhere_in_the_gap": 6, "sites_by_unpaired_electrons": {"0": 6}, "bonds_of_the_added_In": {"O": {"mean_number": 2.5, "mean_length_angstrom": 2.0}, "N": {"mean_number": 1.5, "mean_length_angstrom": 2.09}}, "formation_energy_in_r2scan_ev": {"mean": 6.65, "standard_deviation": 0.74, "sites": 6}}, {"charge": "−2", "sites_by_where_its_carriers_lie": {"on or beside the defect": 4, "some trapped elsewhere in the film": 2}, "sites_where_it_is_the_lowest_of_the_charges_tried_somewhere_in_the_gap": 4, "sites_by_unpaired_electrons": {"1": 6}, "sites_by_element_with_most_spin": {"In": 4, "Si": 2}, "the_guests_spin_and_bonds_are_of": "the 4 of these sites with no carrier elsewhere", "spin_on_the_added_In_where_the_state_has_unpaired_electrons": {"mean": 0.57, "standard_deviation": 0.08, "sites": 4}, "bonds_of_the_added_In": {"O": {"mean_number": 2.5, "mean_length_angstrom": 2.08}, "N": {"mean_number": 1.0, "mean_length_angstrom": 2.29}}, "formation_energy_in_r2scan_ev": {"mean": 11.2, "standard_deviation": 1.32, "sites": 6}}], "film": {"cells": 6, "atoms_in_a_cell": {"N": 20, "O": 50, "Si": 40}, "atoms_of_all_its_cells_by_number_of_bonds_in_r2scan": {"N": {"2": 3, "3": 117}, "O": {"2": 298, "3": 2}, "Si": {"3": 1, "4": 239}}, "density_in_r2scan_rvv10_g_per_cm3": 2.5, "static_dielectric_constant_in_r2scan": 4.69, "electronic_dielectric_constant_in_r2scan": 2.55, "gap_in_hse06_ev": 5.45, "gap_in_r2scan_ev": 4.48, "cells_found_to_trap_one_hole_stably_with_nothing_added_in_hse06": "6 of 6", "level_of_that_hole_above_valence_edge_in_hse06_ev": {"mean": 0.21, "standard_deviation": 0.18, "sites": 6}, "cells_found_to_trap_one_electron_stably_with_nothing_added_in_hse06": "6 of 6", "level_of_that_electron_above_valence_edge_in_hse06_ev": {"mean": 4.62, "standard_deviation": 0.86, "sites": 6}}, "notes_on_the_results": {"warnings": ["HSE06 often shares a hole between two O in silica, as at five of our six sites of Al there, where spin resonance finds it on one."]}, "run_times": ["a batch of r²SCAN relaxations in our DFT code, 77 runs (110 atoms): 12 to 753 s each on 16 vCPUs (AMD EPYC, Intel Xeon).", "a batch of r²SCAN single points in our DFT code, 6 runs (110 atoms): 8 to 16 s each on 16 vCPUs (AMD EPYC).", "a batch of HSE06 relaxations in our DFT code, 32 runs (110 atoms): 65 to 1,580 s each on 16 vCPUs (AMD EPYC).", "a batch of HSE06 single points in our DFT code, 11 runs (110 atoms): 26 to 4,199 s each on 16 vCPUs (AMD EPYC)."]}